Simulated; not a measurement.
{"formula": "CoNiPt2", "space_group": "Pmmm", "property": "optical response and colour of a metal", "method": {"name": "r²SCAN", "program": "dft", "known_error": "In our tests on 21 metals, its reflectance near 633 nm missed the measured one by 4 percentage points in the median, but by 19 to 28 in copper, TiN and AuAl₂, and in an earlier test by 38 in VN."}, "notes": ["The spectrum is that of independent particles, without local fields or spin–orbit coupling. The free electrons' damping isn't calculated, but taken as 0.1 eV. The transitions between bands are smeared by 0.1 eV, and their lifetimes, which would smooth peaks and dips, are left out.", "A reflectance is a flat surface's at normal incidence, and the colour is that of its mirror reflection in daylight. They and ε are means over polarisations. The film is free-standing and has that mean ε, and the sunlight is AM1.5G. The sphere is far smaller than the wavelength, and a value for a range is a mean over photon energy.", "These are the figures of the magnetic order that is given, and can change much with that order. The plasma energy and colour can be far off if the moments are false.", "The lowest plasmon is taken as the first energy at which ε₁ rises through zero with an ε₂ under 2, or under 5 if that zero is sharp. The strongest peak of energy loss can lie far higher. Over 8 eV ε₁ often grazes zero, so the plasmon can be many eV wide, and another zero could have counted. Its energy hasn't been tested against measurement.", "The remaining notes are on the crystal's structure and ground state.", "r²SCAN puts the magnetic metals Cr, Fe and Co too low in energy beside many of their compounds, so one that has been made can seem unstable, most of all where that element is among its competing phases.", "r²SCAN can give a metal moments that are too large, or that the real one lacks, and can choose the wrong order."], "structure": {"cell": {"a": 2.686, "b": 3.662, "c": 5.389}, "sites": [["Co", "1a", 0, 0, 0], ["Ni", "1c", 0, 0, 0.5], ["Pt", "2t", 0.5, 0.5, 0.2505]], "relaxed_in": "r²SCAN", "starting_structure": "a calculated one from the Alexandria database"}, "values": {"unscreened_plasma_energy_of_free_electrons_eV": 6.53, "least_unscreened_plasma_energy_over_polarisations_eV": 5.68, "polarisation_of_plasmon_and_onset": "along a", "lowest_plasmon_eV": 22.73, "interband_onset_eV": null, "reflectance_percent": {"450 nm": 66, "550 nm": 68, "633 nm": 67, "650 nm": 67}, "permittivity_at_633_nm": {"ε1": -11, "ε2": 28}, "interband_ε2": {"0.5 eV": 62, "0.75 eV": 51, "1 eV": 44, "1.25 eV": 39, "1.5 eV": 34, "2 eV": 27, "3 eV": 13, "5 eV": 5.6}, "plasmonic_quality_−ε1/ε2_at_633_nm": 0.41, "colour_CIELAB": {"L*": 86, "a*": 0, "b*": 1, "C*": 1}, "sunlight_absorbed_by_an_opaque_piece_percent": 29, "daylight_through_a_10_nm_film_percent": 16, "width_of_hyperbolic_range_eV": 0.0, "absorption_of_a_small_sphere_in_water_um2_per_um3": {"400 to 700 nm": 12, "700 to 1350 nm": 3.4}, "mean_interband_ε2_from_800_to_2500_nm": 45}, "ground_state": {"method": "r²SCAN", "program": "dft", "energy_above_hull_meV_per_atom": 4, "magnetic_order": "ferromagnetic"}, "notes_on_the_results": {"notes": ["The free electrons' plasma energy is 6.53 eV (7.2 along a, 5.7 along b and 6.6 along c). The plasmon is given for light polarised along a, where the crystal conducts best. That polarisation's ε₁ first rises through zero at 8.12 eV, but with an ε₂ of 3.4 that is too damped to count as a plasmon. With such a loss a zero counts only if its width is under a fifth of its energy, and this one's width is 6.04 eV. The lowest zero that is sharp, or has little loss, is the plasmon at 22.73 eV.", "For light polarised along a, the ε₂ of the transitions between bands is already over 1 at 0.3 eV, the lowest energy that is looked at, so no onset is given. A clear window, in which it stays under 1 just above the plasmon, is looked for only where the plasmon lies under 5 eV.", "The absorption of a small sphere of it in water has no strong, clear peak between 0.5 and 5 eV, but rises to 94 μm² per μm³ by 5 eV. The sphere's plasmon needs ε₁ near −3.5 and a small ε₂.", "From 6.74 eV to 8 eV, the highest that is looked at, ε₁ is negative for one polarisation and positive for another. But to count as hyperbolic it has to be larger in size than ε₂ in both, and no such range is 0.05 eV wide. Within that stretch it comes nearest at 7.72 eV, where ε is −0.56 + 3.8i along a, 0.65 + 4.3i along b and −0.41 + 3.6i along c."]}, "run_times": {"this_property": ["r²SCAN single point with independent-particle optics (4 atoms, 3,888 k-points, 1,944-point k-mesh for the optics, 78 bands, k·p interpolation between the k-points, spin-polarised): 90 s on 16 vCPUs (Intel Xeon)."]}}